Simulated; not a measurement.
{"reaction": "SnH3(OiPr) → SnH3(OH) + propene", "what": "Loss of an alkene from OiPr in trihydrido(isopropoxo)tin, in the gas", "ligands": {"OiPr": "isopropoxo", "OH": "hydroxo"}, "about": "Each species is calculated as one uncharged molecule in vacuum, in its lowest form found, whatever its form in a real solid, liquid or vapour. Molecules are chosen to fill series, and some have never been made.", "series": ["Loss of an alkene from OiPr in MH3(OiPr), in the gas", "Loss of an alkene from X in SnH3X, in the gas", "Loss of an alkene from OiPr in Sn(OiPr)Z3, in the gas"], "method": {"program": "The DFT code, in Gaussian basis sets, with all electrons and scalar relativity (X2C).", "structures": "Shapes, conformers and spins were searched with the learned potential OrbMol-v2. The lowest few of each spin were then relaxed in PBE0-D3(BJ), which also gave the harmonic vibrations. That used x2c-TZVPPall on C and H, and the energies' basis on other atoms.", "energies": "Single points on those structures, each with a search for lower electronic states, in x2c-TZVPPall (quadruple zeta from K on) with added diffuse functions, and with no counterpoise correction. Open shells are unrestricted, and so is a singlet where that lowers it. Each species has the spin that is lowest in ωB97M-V, which is the main method. ωB97M(2) is a double hybrid.", "CCSD(T)": "On restricted Hartree–Fock orbitals, in x2c-TZVPPall, plus MP2's change on going to x2c-QZVPPall with added diffuse functions. Hf to Hg instead have cc-pwCVTZ-PP and cc-pwCVQZ-PP, with core potentials. The valence is correlated, with any shells just under it, and the rest is frozen. It isn't extrapolated to a complete basis.", "thermal_terms": "An ideal gas at 1 bar, of rigid rotors with PBE0-D3(BJ)'s unscaled harmonic vibrations. The entropy of modes under about 100 cm⁻¹ is damped by Grimme's formula. Only one conformer counts, so entropies and free energies of floppy molecules are rough. All the methods share these terms, and the spin–orbit shift.", "charges_and_bond_orders": "Intrinsic charges and spin populations come from the DFT code's own form of intrinsic atomic orbitals, and bond orders are Wiberg–Mayer indices in similar orbitals.", "spin_orbit_coupling": "Its shift is that of self-consistent two-component PBE0, in a triple-zeta basis with spin–orbit core potentials on heavy atoms. A light degenerate radical has its first-order lowering instead, and a free F, Cl or Br atom has its hydride's shift plus that lowering (an atom's from the DFT code's built-in PBE atom)."}, "check_against_measurements": "This kind of step is unchecked, as the check had no such case. On 16 measured enthalpies of reductive elimination (of H2, CH4, SiH4 or a halogen, mostly from groups 13 and 14), ωB97M-V is off by a mean of 11 kJ/mol (3.7%), and passes the marks that were set beforehand.", "check_of_the_search": "Of 139 random reactions that were searched again, with 2.5 times the effort and other random starts, 0 of 263 species and 2 of 32 saddles came out over 4 kJ/mol lower. The largest fall in a barrier was 41 kJ/mol (13%). The reaction enthalpies moved by a mean of 0.1 kJ/mol (0.04%). That leaves out 1 whose repeat hadn't ended.", "products_less_reactants": {"enthalpy_at_298_K_kJ_per_mol": {"ωB97M-V": 59.3, "PBE0-D3(BJ)": 67.5, "r²SCAN-D4": 63.3, "ωB97M(2)": 61.6, "CCSD(T)": 57.5}, "agreement": "The 5 values agree on its sign. They span 10 kJ/mol, or 17% of ωB97M-V's.", "its_parts_kJ_per_mol": {"ωB97M-V electronic energy": 69.5, "spin–orbit shift": 0.0, "PBE0-D3(BJ) zero-point energy": -13.5, "heating to 298 K": 3.3}, "PBE0-D3(BJ)_entropy_at_298_K_J_per_mol_K": 172, "ωB97M-V_Gibbs_energy_at_1_bar_kJ_per_mol": {"298 K": 8, "500 K": -28, "700 K": -64}, "D3(BJ)_dispersion's_part_of_PBE0's_value_kJ_per_mol": 10.2}, "barrier": {"path": "One step, in the reactant's spin, in which a hydrogen moves from the alkyl group's second carbon to the ligand's donor atom, whose bond to that group breaks. No other mechanism was searched, and one may be faster.", "search": "It's the lowest found in 16 tries with the learned potential OrbMol-v2, refined in PBE0-D3(BJ). It was followed downhill to both sides in PBE0-D3(BJ) too.", "check_against_measurements": "This kind of step is unchecked, as the check had no such case. A check on 9 measured activation energies (of β-hydride elimination from alkyls of B, Al and Ga, and of the decay of SiH4, Si2H6 and GeH4) missed its marks, as only 5 gave a saddle in PBE0. With ωB97M-V added for such saddles, 9 of the same cases give one, and ωB97M-V is off by a mean of 10 kJ/mol (6.3%), and most on Si2H6, whose saddle lies under its products. Its changes between like molecules are 83% off, and too few are clear for a verdict.", "from_the_separate_reactants_to_the_saddle_without_tunnelling": {"enthalpy_at_298_K_kJ_per_mol": {"ωB97M-V": 251.7, "PBE0-D3(BJ)": 243.4, "r²SCAN-D4": 229.7, "ωB97M(2)": 251.9, "CCSD(T)": 254.4}, "agreement": "The 5 values agree on its sign. They span 25 kJ/mol, or 10% of ωB97M-V's.", "its_parts_kJ_per_mol": {"ωB97M-V electronic energy": 272.6, "spin–orbit shift": 0.0, "PBE0-D3(BJ) zero-point energy": -21.9, "heating to 298 K": 1.1}, "PBE0-D3(BJ)_entropy_at_298_K_J_per_mol_K": 9, "ωB97M-V_Gibbs_energy_at_1_bar_kJ_per_mol": {"298 K": 249, "500 K": 248, "700 K": 246}, "D3(BJ)_dispersion's_part_of_PBE0's_value_kJ_per_mol": 0.5}, "saddle_in_PBE0-D3(BJ)": {"imaginary_wavenumber_cm⁻¹": 1783, "breaking": [{"bond": "C–H", "length_Å": 1.401, "order": 0.4}, {"bond": "O–C", "length_Å": 1.872, "order": 0.47}], "forming": [{"bond": "O–H", "length_Å": 1.231, "order": 0.41}], "moving_hydrogen's_intrinsic_charge_e": 0.34, "centre's_intrinsic_charge_e": 0.89, "atoms_Å": "Sn 0.000 0.000 0.000; H -0.395 -1.049 -1.294; H -1.193 1.206 0.207; H 1.551 0.691 -0.228; C 0.297 -1.740 3.930; C 1.328 -1.640 2.966; C 2.351 -0.562 3.026; O 0.106 -1.042 1.681; H -0.107 -2.720 4.153; H -0.361 -1.224 2.805; H 0.294 -1.022 4.743; H 1.613 -2.532 2.421; H 1.920 0.359 3.421; H 3.145 -0.880 3.709; H 2.803 -0.359 2.056"}}, "rates": {"method": "Transition-state theory for this one path, with no tunnelling or recrossing. It's capped where the step or its reverse would outrun the collisions of hard spheres 5 Å across. It's the forward rate alone, in the high-pressure limit, so a small molecule at a reactor's pressure can be far slower, and a surface far faster. The rates aren't checked against measurements, and an error of 10 kJ/mol changes one 8-fold at 300 °C. The methods share their entropies, whose error can be tenfold too, and isn't in the spread.", "200 °C": {"log10_of_the_rate_per_s": {"ωB97M-V": -14.4, "PBE0-D3(BJ)": -13.5, "r²SCAN-D4": -11.9, "ωB97M(2)": -14.4, "CCSD(T)": -14.7}, "spread_across_methods_in_powers_of_ten": 2.7, "in_ωB97M-V": {"set_by": "the saddle", "ΔH_kJ_per_mol": 253, "log10_of_the_prefactor_of_exp(−ΔH/RT)_per_s": 13.5}}, "300 °C": {"log10_of_the_rate_per_s": {"ωB97M-V": -9.4, "PBE0-D3(BJ)": -8.7, "r²SCAN-D4": -7.4, "ωB97M(2)": -9.5, "CCSD(T)": -9.7}, "spread_across_methods_in_powers_of_ten": 2.3, "in_ωB97M-V": {"set_by": "the saddle", "ΔH_kJ_per_mol": 253, "log10_of_the_prefactor_of_exp(−ΔH/RT)_per_s": 13.6}}, "400 °C": {"log10_of_the_rate_per_s": {"ωB97M-V": -6.0, "PBE0-D3(BJ)": -5.3, "r²SCAN-D4": -4.3, "ωB97M(2)": -6.0, "CCSD(T)": -6.2}, "spread_across_methods_in_powers_of_ten": 1.9, "in_ωB97M-V": {"set_by": "the saddle", "ΔH_kJ_per_mol": 253, "log10_of_the_prefactor_of_exp(−ΔH/RT)_per_s": 13.7}}}, "species": [{"species": "SnH3(OiPr)", "name": "trihydrido(isopropoxo)tin", "formula": "C3H10OSn", "spin": "singlet", "starts_relaxed": {"by the learned potential": 24, "by DFT, until clearly higher": 3}, "in_PBE0-D3(BJ)": {"bonds_to_the_centre": [{"ligand": "H", "count": 2, "distances_Å": {"Sn–H": 1.712}, "bond_order": 0.92, "relaxed_force_constant_N_per_m": 217, "ligand's_intrinsic_charge_e": -0.16}, {"ligand": "H", "count": 1, "distances_Å": {"Sn–H": 1.701}, "bond_order": 0.94, "relaxed_force_constant_N_per_m": 226, "ligand's_intrinsic_charge_e": -0.13}, {"ligand": "OiPr", "count": 1, "distances_Å": {"Sn–O": 1.97}, "bond_order": 0.73, "relaxed_force_constant_N_per_m": 313, "ligand's_intrinsic_charge_e": -0.49}], "angles_degrees": {"H–Sn–H": [111, 112, 114], "H–Sn–O": [104, 107, 109]}, "centre's_charge_e": {"intrinsic": 0.93, "Bader": 1.67}, "dipole_moment_D": 1.26, "highest_filled_level_eV": -7.44, "orbital_gap_eV": 7.0, "zero_point_energy_kJ_per_mol": 309.3, "entropy_at_298_K_J_per_mol_K": 380, "strongest_harmonic_infrared_bands_[cm⁻¹,km/mol]": [[684, 161], [703, 170], [1166, 89], [1933, 252], [1972, 135]], "atoms_Å": "Sn 0.000 0.000 0.000; H 0.626 -1.444 -0.674; H -1.550 0.403 -0.575; H 1.105 1.294 -0.167; C -0.037 -1.472 3.979; C 0.608 -1.161 2.644; C 1.951 -0.473 2.815; O -0.297 -0.356 1.915; H -1.001 -1.959 3.830; H -0.203 -0.547 4.535; H 0.599 -2.128 4.576; H 0.772 -2.112 2.110; H 1.819 0.482 3.327; H 2.635 -1.091 3.400; H 2.428 -0.278 1.850"}}, {"species": "SnH3(OH)", "name": "trihydrido(hydroxo)tin", "formula": "H4OSn", "spin": "singlet", "starts_relaxed": {"by the learned potential": 24, "by DFT, until clearly higher": 3}, "in_PBE0-D3(BJ)": {"bonds_to_the_centre": [{"ligand": "H", "count": 2, "distances_Å": {"Sn–H": 1.71}, "bond_order": 0.91, "relaxed_force_constant_N_per_m": 218, "ligand's_intrinsic_charge_e": -0.16}, {"ligand": "H", "count": 1, "distances_Å": {"Sn–H": 1.7}, "bond_order": 0.94, "relaxed_force_constant_N_per_m": 228, "ligand's_intrinsic_charge_e": -0.14}, {"ligand": "OH", "count": 1, "distances_Å": {"Sn–O": 1.974}, "bond_order": 0.75, "relaxed_force_constant_N_per_m": 318, "ligand's_intrinsic_charge_e": -0.5}], "angles_degrees": {"H–Sn–H": [111, 113], "H–Sn–O": [103, 108]}, "centre's_charge_e": {"intrinsic": 0.96, "Bader": 1.68}, "dipole_moment_D": 1.69, "highest_filled_level_eV": -8.26, "orbital_gap_eV": 7.51, "zero_point_energy_kJ_per_mol": 86.5, "entropy_at_298_K_J_per_mol_K": 287, "strongest_harmonic_infrared_bands_[cm⁻¹,km/mol]": [[495, 88], [611, 135], [699, 152], [1935, 285], [1979, 120]], "atoms_Å": "Sn 0.000 0.000 0.000; H -1.239 -0.992 -0.638; H 1.416 -0.910 0.309; H -0.509 0.907 1.345; O 0.432 1.390 -1.333; H 0.744 1.036 -2.166"}}, {"species": "propene", "name": "propene", "formula": "C3H6", "smiles": "C=CC", "spin": "singlet"}], "run_times": ["search over shapes, conformers and spins, with the learned potential OrbMol-v2, 3 runs (6 to 15 atoms): 18 to 112 s each on 4 vCPUs (AMD EPYC).", "PBE0-D3(BJ) relaxations and vibrations, in the DFT code (15 atoms): 250 s on 8 vCPUs (AMD EPYC).", "single points in four functionals, with PBE0's charges and bond orders, in the DFT code, 2 runs (15 atoms): 89 s each on 8 vCPUs (AMD EPYC).", "PBE0-D3(BJ) relaxations and vibrations, in the DFT code, 2 runs (6 to 9 atoms): 12 to 59 s each on 4 vCPUs (AMD EPYC).", "single points in four functionals, with PBE0's charges and bond orders, in the DFT code, 2 runs (6 to 9 atoms): 27 to 34 s each on 4 vCPUs (AMD EPYC).", "PBE0 single points without and with spin–orbit coupling, in the DFT code, 4 runs (6 to 15 atoms): 4 to 14 s each on 4 vCPUs (AMD EPYC).", "CCSD(T) in a triple-zeta basis, and MP2 in a quadruple-zeta one, in the DFT code, 2 runs (15 atoms): 80 to 106 s each on 16 vCPUs (AMD EPYC).", "CCSD(T) in a triple-zeta basis, and MP2 in a quadruple-zeta one, in the DFT code, 2 runs (6 to 9 atoms): 7 to 11 s each on 8 vCPUs (AMD EPYC).", "search for the saddle point, with the learned potential OrbMol-v2 (15 atoms): 191 s on 4 vCPUs (AMD EPYC).", "PBE0-D3(BJ) saddle search and vibrations, in the DFT code (15 atoms): 453 s on 8 vCPUs (AMD EPYC)."]}